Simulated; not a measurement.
{"formula": "FeCO3", "space_group": "C2/c", "property": "the thermal expansion, the Grüneisen parameter, and the volume and bulk modulus when warm", "method": {"name": "quasi-harmonic phonons, starting from the crystal as relaxed in r²SCAN+U (U = 2.5 eV on Fe)", "program": "The DFT code; the learned potential PET-OMat", "settings": {"functional": "r2SCAN+U", "axes": false}, "run_in": "r²SCAN+U", "by_quantity": ["bulk modulus: r²SCAN+U, Reuss's bound at 300 K", "Grüneisen parameter: r²SCAN+U, quasi-harmonic to first order, at 300 K", "heat capacity: r²SCAN+U, quasi-harmonic to first order, at constant pressure, with the electrons' part, if any, at 300 K", "linear thermal expansion: r²SCAN+U, quasi-harmonic to first order, at 300 K; a mean over directions", "mean linear thermal expansion: r²SCAN+U, quasi-harmonic to first order; a mean over directions"], "in_general": "Phonons at a few wavevectors are calculated with the crystal pulled and pushed, after relaxing it in the chosen functional. Grüneisen's relation gives the expansion, at the volume of 0 K. Further anharmonicity and magnetic disorder are left out. For 50 simple crystals at 300 K, PBEsol and r²SCAN were typically 5–10% off measurement, and one time in ten a quarter off (Adachi, 2009; Corruccini and Gniewek, 1961; others). The DFT code gives the forces and stresses. Our own scripts take the compliance and the phonons by finite differences, and sum over the modes. Learned potentials, on structures that they relaxed, usually guide the choice of wavevectors and swelling.", "caveats": ["Learned potentials only chose its wavevectors and screened its stability.", "Here the full approximation takes each frequency as a straight line in the strain. In our test on seven cubic crystals, a fifth to a third of its rise over the first-order value came from that simplification.", "This first-order formula was chosen here over the full quasi-harmonic one because it matched measured expansions better, and this crystal may have been among those compared."]}, "caution": "Some of these results are doubtful; see the notes after them.", "values": {"mean_linear_thermal_expansion_at_300_K_by_r²SCAN+U_in_10⁻⁶/K": 11.1, "mean_linear_thermal_expansion_from_300_to_1000_K_by_r²SCAN+U_in_10⁻⁶/K": 12.5, "mean_Grüneisen_parameter_at_300_K_by_r²SCAN+U": 1.44, "thermal_pressure_coefficient_at_300_K_by_r²SCAN+U_in_MPa/K": 3.79, "Reuss_bulk_modulus_at_300_K_by_r²SCAN+U_in_GPa": "111.1 (and 118.5 at 0 K without vibrations)", "heat_capacity_at_constant_pressure_at_300_K_by_r²SCAN+U_in_J/(K·mol_of_atoms)": 15.9, "volume_at_300_K_with_vibrations_by_r²SCAN+U_in_Å³_per_atom": "9.94 (and 9.79 without them)", "mean_linear_thermal_expansion_at_300_K_in_the_full_quasi-harmonic_approximation_by_r²SCAN+U_in_10⁻⁶/K": 11.7, "share_of_the_positive_part_of_the_expansion_at_300_K_that_modes_with_a_negative_Grüneisen_parameter_cancel_by_r²SCAN+U_in_%": 0}, "structure": {"cell": {"a": 8.231, "b": 4.65, "c": 5.779, "beta": 117.69}, "sites": [["Fe", "4c", 0.25, 0.25, 0], ["C", "4e", 0, 0.2483, 0.25], ["O", "4e", 0, 0.5238, 0.25], ["O", "8f", 0.1359, 0.1091, 0.252]], "relaxed_in": "r²SCAN+U (U = 2.5 eV on Fe)", "starting_structure": "a measured one from the Crystallography Open Database"}, "notes_on_the_results": {"notes": ["Thermal expansion, quasi-harmonic to first order, in the DFT code with r²SCAN+U. The phonons are frozen waves at 2 special wavevectors, in supercells of up to 40 atoms, with the crystal pulled and pushed by up to 0.8%. As a check, a set that samples the zone more coarsely (one special wavevector, in a supercell of 20 atoms) gives a mean coefficient of 10.1 × 10⁻⁶/K and a mean Grüneisen parameter of 1.31. Both sets were chosen by the learned potential PET-OMat, which gives 13.6 × 10⁻⁶/K for the mean coefficient, on a structure that the potential relaxed and DFT didn't.", "At 300 K the mean linear coefficient is 11.1 × 10⁻⁶/K. The mean coefficient is 9.5 at 200 K, 11.8 at 400 K, 12.3 at 500 K, 12.8 at 700 K, 13.1 at 1000 K and 13.2 at 1300 K, and averages 12.5 from 300 to 1000 K. The modes and the stiffness are kept as at 0 K, so a real crystal's coefficient usually rises further when hot. At 100 K these wavevectors give 5.4, which may be far off, since they stand poorly for the lowest modes.", "At 300 K the coefficient is the mean Grüneisen parameter, 1.44, times the heat capacity, 2.63 J/(K cm³), over three times the bulk modulus, 114.0 GPa by Reuss's bound, all at the volume that zero-point motion gives at 0 K. The first two multiply to the thermal pressure coefficient, by which the pressure rises at fixed volume: 3.79 MPa/K. The full quasi-harmonic approximation, which lets the crystal soften as it swells, gives 11.7 × 10⁻⁶/K, and in insulators tends to overshoot. Here the full approximation takes each frequency as a straight line in the strain. In our test on seven cubic crystals, a fifth to a third of its rise over the first-order value came from that simplification.", "The lowest third of the modes, at 169 cm⁻¹ on average and with 49% of their kinetic energy on Fe, have a Grüneisen parameter of 1.44, and add 5.5 × 10⁻⁶/K to the mean coefficient. For the middle third (388 cm⁻¹, 81% on O) those are 1.75 and 5.4, and for the highest (1110 cm⁻¹, 54% on O) 0.22 and 0.2. In the coarser set of wavevectors the parameters differ from these by up to 0.30, and the frequencies by up to 3%. Modes with a negative Grüneisen parameter cancel under 1% of what the rest adds. In the coarser set that share is 0%.", "Zero-point motion changes the static crystal's volume by +0.92%, and warming to 300 K by a further +0.61%, which makes 9.94 Å³ per atom. That takes the bulk modulus from the static crystal's 118.5 GPa to 111.1. The heat capacity at 300 K is 15.6 J/(K·mol of atoms) at constant volume, and 15.9 at constant pressure.", "The calculated modes' frequencies follow, in cm⁻¹ at the volume of 0 K, with each one's Grüneisen parameter under an even pressure in brackets. At q = (1/2, 0, 0), which stands for 50.0% of the zone: 80 (3.35), 81 (1.47), 146 (1.32), 153 (2.35), 168 (0.88), 181 (0.65), 192 (0.91), 198 (1.05), 205 (0.87), 234 (1.78), 244 (2.39), 257 (1.44), 288 (1.77), 299 (2.13), 312 (2.40), 325 (2.07), 367 (1.58), 377 (1.94), 710 (0.27), 719 (0.33), 721 (0.38), 728 (0.40), 846 (−0.07), 854 (−0.06), 1088 (0.32), 1090 (0.31), 1382 (0.35), 1405 (0.27), 1418 (0.38), 1515 (0.37). At q = (0, 1/2, 0), which stands for 50.0% of the zone: 103 (2.02), 115 (2.30), 147 (0.57), 166 (0.67), 166 (2.04), 188 (0.79), 190 (2.03), 213 (1.40), 213 (1.04), 235 (1.11), 248 (1.49), 269 (1.32), 276 (2.09), 306 (1.97), 317 (1.80), 323 (2.55), 352 (2.06), 355 (1.79), 710 (0.38), 713 (0.39), 720 (0.33), 726 (0.34), 849 (−0.07), 851 (−0.07), 1087 (0.31), 1088 (0.31), 1399 (0.40), 1451 (0.39), 1454 (0.29), 1532 (0.31). Here q is in the reciprocal axes of the conventional cell.", "In DFT the crystal is stable at the wavevectors that were calculated, near the volume that zero-point motion gives it, and hasn't been tested elsewhere. It is stable throughout the zone in the learned potential PET-OMat, on a structure that the potential relaxed and DFT didn't. Left out are defects, melting and other changes of phase, and any anharmonicity beyond the modes' shift with strain. The spins keep their order at 0 K, so what its loss does to the volume, which makes Invar and other magnets shrink, is left out too."], "on_the_method": {"caveats": ["The modes and the stiffness are kept as at 0 K, so a real crystal's coefficient usually rises further when hot. At 100 K these wavevectors give 5.4, which may be far off, since they stand poorly for the lowest modes."]}}, "run_times": {"this_calculation": ["The learned potential PET-OMat, relaxation, and quasi-harmonic phonons in supercells (10-atom unit cell): 35 s on 4 vCPUs (Intel Xeon).", "r²SCAN+U single point, 138 runs (spin-polarised): from 28 s (20 atoms, 120 k-points) to 8.4 min (40 atoms, 50 k-points) on 16 vCPUs, summing to 4.9 h.", "Together these used 79 vCPU-hours."]}}